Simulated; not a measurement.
{"formula": "Be2Am2SiO7", "space_group": "P-42_1m", "property": "electric field gradients and quadrupole couplings", "method": {"name": "r²SCAN", "program": "dft", "known_error": "In our tests on 74 crystals, none a known magnet or with a U, 83 quadrupole couplings lay typically 10% from the measured ones, but small ones can be far off, and in four salts with nearly degenerate d orbitals Fe's Mössbauer splittings were mostly 1.6 to 3 times too large."}, "notes": ["The gradients are for atoms at rest. Vzz is the tensor's principal value of largest size. A coupling is the size of eQVzz/h, for the isotope's tabulated quadrupole moment Q (Stone, IAEA, INDC(NDS)-0833, 2021). A site's number counts its element's sites in the structure's order.", "Spin–orbit coupling is left out, which can move the gradients at and beside Am. In our tests it moved some heavy elements' by next to nothing, and Bi's in Bi₂Se₃ by over half.", "The gradients are those of the magnetic state, whose order, uneven filling of the orbitals or slight distortion can give a site a gradient or an asymmetry that the structure's symmetry forbids. Where it makes a site's atoms differ, the largest is given. An NQR line leaves out the hyperfine field of that order, which would split it.", "The remaining notes are on the crystal's structure and ground state.", "Nearly all the compounds of Am from which the hull is built are copies of like elements' compounds, so a missing competing phase is likelier than usual.", "A partly filled 5f shell has several states in r²SCAN, and a calculation can end in one that is up to 0.1 eV per atom above the lowest, with another gap and another ranking of the magnetic orders. In our tests against measurement, r²SCAN bound trivalent americium too weakly, by about 0.8 eV for each Am atom, and tetravalent by 0.4. So it can make americium divalent where it really isn't.", "The ground state's moments on americium are the spins alone, without the orbital moments that spin–orbit coupling brings. In trivalent americium, the usual kind, the orbital moment cancels the spin, so americium may really have no moment.", "r²SCAN puts the filled 5f levels of americium too high and the empty ones too low, so the real gap may be much wider than r²SCAN's, as it was by 1.5 to 2 eV in our tests of three dioxides.", "The ground state's band edges weren't searched for again with spin–orbit coupling, so its gap with that may be too wide. The ground state's two gaps alone don't show whether spin–orbit coupling has inverted the bands.", "With spin–orbit coupling a gap in r²SCAN is usually too narrow, unless the bands are inverted, so it needn't be nearer the real one than the gap without.", "r²SCAN can choose the wrong magnetic order, or give one to a crystal that really has none."], "caution": "Some of these results are doubtful; see the notes after them.", "values": {"sites": {"Be": {"Vzz_1e21_V_per_m2": -0.43, "asymmetry": 0.64, "isotope": "9Be", "quadrupole_coupling_size_MHz": 0.544, "highest_NQR_line_MHz": 0.29}, "Am": {"Vzz_1e21_V_per_m2": null}, "Si": {"Vzz_1e21_V_per_m2": 1.0, "asymmetry": 0.0}, "O1": {"Vzz_1e21_V_per_m2": -0.98, "asymmetry": 0.86, "Vzz_axis": "at right angles to c", "isotope": "17O", "quadrupole_coupling_size_MHz": 0.606, "highest_NQR_line_MHz": 0.164}, "O2": {"Vzz_1e21_V_per_m2": -1.72, "asymmetry": 0.25, "Vzz_axis": "at 62° to its shortest bond (to Be)", "isotope": "17O", "quadrupole_coupling_size_MHz": 1.06, "highest_NQR_line_MHz": 0.315}, "O3": {"Vzz_1e21_V_per_m2": 4.51, "asymmetry": 0.36, "Vzz_axis": "towards a neighbouring Si", "isotope": "17O", "quadrupole_coupling_size_MHz": 2.79, "highest_NQR_line_MHz": 0.817}}}, "structure": {"cell": {"a": 7.437, "c": 4.89}, "sites": [["Be", "4e", 0.1359, 0.6359, 0.0362], ["Am", "4e", 0.3393, 0.8393, 0.495], ["Si", "2a", 0, 0, 0], ["O", "2c", 0, 0.5, 0.1665], ["O", "4e", 0.142, 0.642, 0.7118], ["O", "8f", 0.0792, 0.8365, 0.1886]], "relaxed_in": "r²SCAN", "starting_structure": "a guess, made by putting other elements into another crystal's structure, with its cell estimated from like compounds, by learned potentials and a fit to DFT's volumes"}, "ground_state": {"method": "r²SCAN", "program": "dft", "energy_above_hull_meV_per_atom": 4, "magnetic_order": "antiferromagnetic"}, "notes_on_the_results": {"notes": ["In 10²¹ V/m², Vzz comes out as −50.5 (asymmetry 0.36) at Am. That isn't given as a value, since the f shell may be partly filled, and this calculation can't be relied on for which of its orbitals are filled.", "By Löwdin's projections, O1's p orbital along the axis of Vzz holds 1.69 electrons, and the two across it 1.66 each on average; O2's p orbital along the axis of Vzz holds 1.67 electrons, and the two across it 1.64 each on average; O3's p orbital along the axis of Vzz holds 1.61 electrons, and the two across it 1.73 each on average. These counts move charge from anions to cations, so they compare only between sites with like neighbours, and to about 0.03 electron. In our tests an imbalance of under 0.2 electron followed the gradient poorly.", "Where the asymmetry is near 1, Vzz's sign and axis say little."]}, "run_times": {"this_property": ["r²SCAN single point with electric field gradients (48 atoms, 72 k-points, spin-polarised): 4.4 min on 16 vCPUs (Intel Xeon).", "r²SCAN single point (48 atoms, 72 k-points, spin-polarised): 2.6 min on 16 vCPUs (Intel Xeon).", "Together these used 1.9 vCPU-hours."]}}